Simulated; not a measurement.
{"formula": "Ca(H2PO2)2", "space_group": "C2/c", "property": "one free layer's structure and bands, and the energy to peel it off the crystal", "method": {"name": "r²SCAN+rVV10, with HSE06 for the gap that is marked so", "program": "dft", "known_error": "In our tests its exfoliation energies lay within the wide scatter of measurements for three crystals and 35% under the one measurement for a fourth, the gaps of 11 monolayers were on average a fifth narrower than tunnelling spectra give on a substrate (which itself narrows them), and the ionisation energies of three dichalcogenides were within 0.15 eV of the usual values on a substrate, so that with the narrow gaps their affinities came out 0.4 to 0.6 eV too large, while wide-gap BN's ionisation energy was 1.5 eV too small. Those tests were all without HSE06."}, "notes": ["The layer's values leave out spin–orbit coupling.", "The shortest contact between the crystal's layers is H–H.", "The layer was relaxed with about 14 Å of vacuum between its images, keeping its symmetry, and wasn't tested for distortions or unstable vibrations. Its cell is converged to about 0.3% by its stress, with any steps made between relaxations in fixed cells.", "The space group and the ground state are the bulk crystal's, as are the sizes of the errors in the later notes, though their warnings about the method hold for the layer too.", "The remaining notes are on the crystal's structure and ground state.", "The gap in r²SCAN+rVV10 is typically 20 to 30% too narrow, by our tests."], "caution": "Some of these results are doubtful; see the notes after them.", "structure": {"free_layer": {"layer_group_in_its_standard_setting": "p2/b11", "cell": {"a": 5.662, "b": 6.436, "gamma": 90.0}, "columns": ["element", "x", "y", "height_Å"], "atoms": [["Ca", 0.329, 0.25, 0.0], ["Ca", 0.671, 0.75, 0.0], ["H", 0.1832, 0.9855, -3.239], ["H", 0.8168, 0.4855, -3.239], ["H", 0.2706, 0.6616, -2.665], ["H", 0.7294, 0.1616, -2.665], ["H", 0.2706, 0.8384, 2.665], ["H", 0.7294, 0.3384, 2.665], ["H", 0.1832, 0.5145, 3.239], ["H", 0.8168, 0.0145, 3.239], ["P", 0.1852, 0.85, -2.13], ["P", 0.8148, 0.35, -2.13], ["P", 0.1852, 0.65, 2.13], ["P", 0.8148, 0.15, 2.13], ["O", 0.0627, 0.3202, -1.634], ["O", 0.9374, 0.8202, -1.634], ["O", 0.3682, 0.9292, -1.138], ["O", 0.6318, 0.4292, -1.138], ["O", 0.3682, 0.5708, 1.138], ["O", 0.6318, 0.0708, 1.138], ["O", 0.0627, 0.1798, 1.634], ["O", 0.9374, 0.6798, 1.634]], "relaxed_in": "r²SCAN+rVV10"}, "bulk_crystal": {"cell": {"a": 14.968, "b": 5.665, "c": 6.483, "beta": 102.4}, "sites": [["Ca", "4e", 0, 0.1712, 0.25], ["H", "8f", 0.1735, 0.2211, 0.9357], ["H", "8f", 0.2239, 0.3104, 0.6473], ["P", "8f", 0.1439, 0.3113, 0.7296], ["O", "8f", 0.0768, 0.1326, 0.6075], ["O", "8f", 0.1114, 0.439, 0.2406]], "relaxed_in": "r²SCAN+rVV10", "starting_structure": "a calculated one from the Materials Project"}}, "values": {"exfoliation_energy_meV_per_Å2": 12.6, "exfoliation_energy_meV_per_atom": 21, "layer_band_gap_eV": 6.31, "layer_gap_is_direct": null, "layer_least_direct_gap_eV": 6.33, "layer_least_direct_gap_at": "Γ", "layer_band_gap_hse06_eV": 6.72, "layer_ionisation_energy_eV": 6.66, "layer_electron_affinity_eV": 0.36, "layer_magnetic_order": "none", "layer_thickness_between_outermost_nuclei_Å": 6.48, "layer_strain_when_freed_percent": {"least": -0.7, "greatest": -0.1}, "layer_spacing_in_the_crystal_Å": 7.31, "shortest_contact_between_layers_Å": 2.29}, "ground_state": {"method": "r²SCAN+rVV10", "program": "dft", "energy_above_hull_meV_per_atom": 52, "magnetic_order": "none"}, "notes_on_the_results": {"notes": ["The layer's gap comes out indirect, with its valence top at S and its conduction bottom at Γ, but by under 0.1 eV, too little for the method to settle.", "In HSE06, by the DFT code, at the same positions and without spin–orbit coupling, the layer's gap is 6.72 eV, direct or nearly so. The crystal's gap in HSE06 is 7.13 eV.", "The lowest empty level lies so near the vacuum's that it may be a diffuse state, which spreads out from the layer's faces. Its depth, and so the gap and the affinity, can depend much on the functional."]}, "run_times": {"this_property": ["r²SCAN+rVV10 single point, 10 runs (22 atoms, 4×4×4 k-mesh): 6 to 9 s each on 16 vCPUs (AMD EPYC), summing to 71 s.", "r²SCAN+rVV10 single point, 2 runs (22 atoms, 16 k-points, cell with vacuum): 16 to 21 s each on 4 vCPUs (AMD EPYC).", "r²SCAN+rVV10 relaxation in a fixed cell, 7 runs (22 atoms): from 10 s (16 k-points, cell with vacuum, 5 steps) to 14 s (4×4×4 k-mesh, 7 steps) on 16 vCPUs (AMD EPYC), summing to 83 s.", "r²SCAN+rVV10 single point with band energies, 2 runs (22 atoms, 16 k-points, cell with vacuum): 13 s (bands at 31 k-points) and 27 s (bands at 58 k-points) on 16 vCPUs (AMD EPYC).", "HSE06 single point with band energies (22 atoms, 12 k-points, bands at 2 k-points, cell with vacuum): 17 s on 32 vCPUs (AMD EPYC).", "HSE06 single point with band energies (22 atoms, 30 k-points, bands at 1 k-point): 16 s on 16 vCPUs (AMD EPYC).", "Together these used 68 vCPU-minutes."]}}